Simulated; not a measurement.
{"formula": "BaAg4Te3", "space_group": "P4/mmm", "property": "orbital make-up of the electronic states", "method": {"name": "r²SCAN+rVV10, with Löwdin's projections of the states", "program": "our DFT code", "known_error": "In our tests on 61 crystals, our DFT code and VASP agreed within 0.05 eV on a centre and 1 point on a share nine times in ten, but another choice of orbitals often changes a share by 10 to 60% of itself, and typically moves a centre by 0.1 eV, or by 0.3 for an early metal's d and 0.7 for a metal's p."}, "notes": ["Our DFT code projects the states on free atoms' orbitals, made orthogonal by Löwdin's method, and our own script averages over energy, so counts and shares are approximate.", "A shell's centre is the mean energy of the middle 80% of its filled states, over all its element's atoms, and its marks are the means around their 10% and 90% points. Its count includes its share of the bonds, so a formally empty shell has one too.", "Energies are from the valence-band top, and states are counted down to −12 eV, or −17 for Ba 5p, Te 5s and Te 5p. A shell may have gaps between its marks, so its centre is a mean and needn't be a level. Weight in a distant band can pull a mark far out, and the centre too.", "The shares of the highest filled and the lowest empty state are means over any states that are degenerate with them. Those within 0.3 eV can differ, since a flatter band nearby can outweigh that state.", "The rest of the states lies in shells that aren't named, such as most elements' outer s, or in no orbital, as between the atoms. At the lowest empty state it is so large that the named shells are a poor description. Most metals' empty p shells aren't projected on, so their neighbours' counts and shares take in part of that weight.", "The empty d shell of Ba is projected on for the shares, and not for the counts.", "The d shell of Ba is wide enough to take in part of the neighbours' states, so its weight in the filled states can be too high.", "These states are calculated without spin–orbit coupling, which would split Ba 5p and Te 5p.", "The remaining notes are on the crystal's structure and ground state.", "r²SCAN+rVV10 puts Cu's and Ag's filled d levels too high, so such a compound's gap is typically 0.6 to 1.1 eV too narrow, and can close.", "With spin–orbit coupling a gap in r²SCAN+rVV10 is usually too narrow, so it needn't be nearer the real one than the gap without."], "values": {"filled_shells": {"Ag 4d": {"electrons_per_atom": 9.9, "centre_eV": -4.37, "lower_mark_eV": -5.3, "upper_mark_eV": -2.9}, "Ba 5p": {"electrons_per_atom": 6.0, "centre_eV": -14.19, "lower_mark_eV": -14.4, "upper_mark_eV": -13.8}, "Te 5s": {"electrons_per_atom": 1.8, "centre_eV": -11.5, "lower_mark_eV": -11.9, "upper_mark_eV": -8.2}, "Te 5p": {"electrons_per_atom": 5.0, "centre_eV": -2.93, "lower_mark_eV": -5.4, "upper_mark_eV": -0.8}}, "shares_within_0.3_eV_of_the_valence_band_top_percent": {"Te 5p": 74, "Ag 4d": 19, "Ba 5d": 3, "the rest": 3}, "shares_within_0.3_eV_of_the_conduction_band_bottom_percent": {"Ba 5d": 55, "Te 5p": 5, "Te 5s": 5, "Ag 4d": 2, "the rest": 32}, "shares_of_the_highest_filled_state_percent": {"Te 5p": 75, "Ag 4d": 20, "Ba 5d": 4, "the rest": 2}, "shares_of_the_lowest_empty_state_percent": {"Ba 5d": 50, "Te 5s": 7, "Ag 4d": 2, "Te 5p": 1, "the rest": 41}}, "structure": {"cell": {"a": 4.399, "c": 11.216}, "sites": [["Ag", "4i", 0, 0.5, 0.3331], ["Ba", "1a", 0, 0, 0], ["Te", "1b", 0, 0, 0.5], ["Te", "2h", 0.5, 0.5, 0.1671]], "relaxed_in": "r²SCAN+rVV10", "starting_structure": "a calculated one from the Alexandria database"}, "ground_state": {"method": "r²SCAN+rVV10", "program": "our DFT code", "energy_above_hull_meV_per_atom": 47, "magnetic_order": "none"}, "notes_on_the_results": {"notes": ["The highest energy at which Ba 5p holds most of the states is −13.97 eV, and the next band begins 1.75 eV above that."]}, "run_times": {"this_property": ["Our DFT code, r²SCAN+rVV10 single point with density of states, 2 runs (8 atoms, 147 k-points, 845-point k-mesh for the density of states): 11 to 12 s each on 16 vCPUs (AMD EPYC).", "Of these, the runs added for the analysis of the shells (methods run: r²SCAN+rVV10) used 2.9 vCPU-minutes.", "Of these, the runs added for the analysis of the band edges (methods run: r²SCAN+rVV10) used 3.2 vCPU-minutes.", "A calculation may also rest on runs that weren't added for it."]}}